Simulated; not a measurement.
{"formula": "CrMn2Co3", "space_group": "Cmmm", "property": "magnetocrystalline anisotropy and orbital moments", "method": {"name": "r²SCAN with spin–orbit coupling, in the projected form, by second variation, summed by tetrahedra, without the spins' canting", "program": "dft", "known_error": "On 20 ferromagnetic metals in our tests, given their measured structures and orders, it had the measured easy direction for 16 and the anisotropy constant within a factor of two for 10, but another order can reverse its sign. r²SCAN has no unique form for spins that can tilt. On 60 random magnets with small cells, in the DFT code but with smearing, older PAW data and coarser k-meshes, the spin–orbit part in its multicollinear form, which we trust less, differed from the projected form's by a median of 21%, and had the other sign for 6."}, "notes": ["These values belong to the calculated collinear order, which may well not be the real one, and another order would have others.", "The anisotropy field is 2K/M, the magnetic hardness is √(K/μ₀M²), and the bound on the energy product is for a coercivity as large as that field.", "The anisotropy is for 0 K, and includes the dipolar energy. We haven't tested the orbital moments against measurements.", "An element's sites are numbered as they come in the structure.", "The remaining notes are on the crystal's structure and ground state.", "r²SCAN puts the magnetic metals Cr, Fe and Co too low in energy beside many of their compounds, so one that has been made can seem unstable, most of all where that element is among its competing phases.", "r²SCAN can give a metal moments that are too large, or that the real one lacks, and can choose the wrong order.", "r²SCAN's large moments on Mn made several metals' volumes over 5% too large in our tests."], "values": {"anisotropy_constant_MJ_per_m3": 0.084, "anisotropy_energy_meV_per_magnetic_atom": 0.0061, "easy_axis": "b", "hard_axis": "c", "direction_is_clear_of_the_k_point_error": true, "anisotropy_field_T": 0.11, "magnetic_hardness_parameter": 0.17, "bound_on_the_energy_product_kJ_per_m3": 159, "spin_magnetisation_T": 1.87, "orbital_moments_μB": {"spins along b": {"Cr": 0.0, "Mn1": 0.015, "Mn2": 0.013, "Mn3": 0.014, "Co1": 0.035, "Co2": 0.04}, "spins along a": {"Cr": 0.003, "Mn1": 0.014, "Mn2": 0.015, "Mn3": 0.013, "Co1": 0.039, "Co2": 0.037}}}, "structure": {"cell": {"a": 4.013, "b": 12.032, "c": 5.72}, "sites": [["Cr", "4i", 0, 0.3324, 0], ["Mn", "2a", 0, 0, 0], ["Mn", "2d", 0, 0, 0.5], ["Mn", "4j", 0, 0.3333, 0.5], ["Co", "4l", 0, 0.5, 0.2431], ["Co", "8n", 0, 0.1681, 0.2423]], "relaxed_in": "r²SCAN", "starting_structure": "a calculated one from the Alexandria database"}, "ground_state": {"method": "r²SCAN", "program": "dft", "energy_above_hull_meV_per_atom": 107, "magnetic_order": "ferromagnetic"}, "notes_on_the_results": {"notes": ["Spin–orbit coupling is added to the collinear state by second variation. In r²SCAN the spin moments within atomic spheres are Cr 1.00, Mn1 2.96, Mn2 3.29, Mn3 3.26, Co1 1.34, Co2 1.37 μB. The magnetic atoms are taken to be those of Cr, Mn1, Mn2, Mn3, Co1 and Co2.", "The easiest direction is b. Spins along a cost 0.0061 meV per magnetic atom more, and along c, the hardest, 0.0150. The barrier between the first two is K = 0.084 MJ/m³, to within about 0.010 from the k-points and how they are summed.", "In meV per magnetic atom, the energy along a less that along b is made of +0.0049 from spin–orbit coupling in second variation with smearing, +0.0015 from removing the smearing and −0.0003 from the dipolar fields between the atoms (without a sample's shape). Half the change in each element's spin–orbit energy is Cr +0.0071, Mn −0.0032, Co +0.0010. That splits what two elements cause together equally between them, and would add up to the first part if second order were exact.", "Orbital moments are means over a site's atoms, projected on orthogonalised (Löwdin) atomic orbitals, in second variation, and positive where parallel to the atom's spin.", "The dipolar part is summed over the spin density of the run without spin–orbit coupling. It leaves out each atom's field on itself, taking an atom to be all the points that lie nearest to it.", "In its projected form, r²SCAN sees the spin density only along the direction that is being tested, so a tilt of the spins away from that direction has no exchange field. Symmetry lets the spins cant when they lie along some of these directions. The projected form leaves out the energy of that canting, which can exceed the whole anisotropy, and reverse its sign.", "The finest k-mesh has 2,592 points. The directions' energies are summed on it by tetrahedra, which have no smearing but converge more slowly with the k-mesh. The density, the spin and orbital moments and the elements' shares have a Gaussian smearing of 0.1 eV. The PAW data and the cutoff, of 561 eV, are the defaults of the DFT code."]}, "run_times": {"this_property": ["r²SCAN single point (12 atoms, 324 k-points, spin-polarised): 27 s on 8 vCPUs (AMD EPYC).", "NumPy and SciPy, dipolar sum over the spin density: 2 s on 8 vCPUs (AMD EPYC).", "r²SCAN single point with force-theorem magnetic anisotropy, continued from the converged state (12 atoms, 324 k-points, 2,592-point k-mesh for the non-self-consistent bands, spin-polarised): 3.1 min on 8 vCPUs (AMD EPYC).", "Together these used 29 vCPU-minutes."]}}